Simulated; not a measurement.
{"material": "amorphous As₁₆Ge₁₄Se₇₀", "nominal_atomic_percent": {"As": 16.0, "Ge": 14.0, "Se": 70.0}, "how_its_cells_were_made": "A learned potential (a NEP) cooled 6 melts of about 100 atoms (starting temperature 1200 K) at 0.7 K/ps, under 0.3 GPa, and another, PET-MAD, annealed them. VASP, in r²SCAN+rVV10 without spin, then relaxed each glass's atoms and volume at 0 K. The melts were cooled under a load, which was chosen to bring six trial glasses near their measured densities. So fast a quench leaves more disorder than a real glass has, and the composition may really crystallise or unmix.", "cell": "Number 1 of 6. One cell's values scatter about the glass's.", "atoms_in_the_cell": {"As": 16, "Ge": 14, "Se": 70}, "structure": {"method": "A learned potential's quench, last relaxed in r²SCAN+rVV10 by our DFT code.", "cubic_cell_side_angstrom": 14.403, "positions_angstrom": {"As": [[12.95, 0.89, 4.99], [8.13, 2.87, 5.81], [14.25, 12.36, 7.94], [2.08, 10.15, 14.32], [12.46, 2.42, 11.42], [8.57, 13.86, 2.37], [0.66, 5.38, 1.91], [2.13, 1.68, 4.4], [5.39, 9.88, 4.06], [11.44, 7.09, 13.39], [6.44, 12.77, 8.72], [3.23, 4.35, 7.51], [4.03, 5.61, 0.51], [1.2, 1.38, 13.03], [10.62, 14.37, 14.13], [11.18, 8.56, 7.17]], "Ge": [[8.82, 11.46, 6.88], [0.12, 11.98, 4.73], [12.05, 1.26, 8.13], [5.5, 8.49, 0.86], [1.1, 10.67, 10.85], [12.46, 8.67, 10.82], [5.57, 3.07, 3.86], [4.06, 1.44, 1.09], [5.32, 1.08, 12.03], [10.26, 4.23, 9.28], [11.75, 6.91, 2.32], [5.33, 4.15, 10.24], [4.15, 1.03, 8.52], [8.68, 8.49, 3.13]], "Se": [[6.92, 5.9, 9.95], [7.75, 9.31, 1.08], [4.65, 13.51, 7.24], [12.44, 1.1, 0.95], [3.8, 8.72, 9.64], [5.16, 7.1, 13.36], [11.62, 8.7, 0.78], [6.01, 2.52, 8.62], [5.94, 2.85, 1.52], [1.81, 6.5, 0.08], [8.47, 13.66, 7.62], [5.83, 12.24, 4.33], [3.41, 0.17, 2.95], [2.64, 8.15, 5.11], [9.43, 11.75, 4.59], [6.65, 9.84, 11.8], [0.1, 2.37, 3.4], [1.11, 13.58, 6.2], [10.34, 8.57, 11.79], [10.8, 1.03, 3.75], [8.64, 1.1, 0.56], [8.3, 11.33, 11.09], [4.74, 10.62, 10.59], [5.43, 3.41, 12.49], [1.07, 5.25, 6.87], [1.92, 8.41, 11.05], [4.36, 10.58, 0.69], [13.64, 7.31, 12.35], [9.91, 5.33, 7.17], [1.92, 11.92, 12.7], [6.35, 12.84, 2.11], [6.5, 1.23, 4.99], [10.08, 12.44, 1.1], [13.13, 10.94, 10.86], [2.01, 11.78, 8.99], [2.22, 2.16, 7.69], [9.19, 7.43, 7.94], [8.11, 13.14, 12.59], [9.72, 3.06, 3.95], [4.23, 9.64, 6.17], [4.75, 14.2, 13.93], [7.52, 0.57, 11.24], [13.98, 14.29, 14.07], [12.45, 4.49, 10.15], [1.77, 10.82, 3.41], [12.73, 5.04, 1.2], [12.99, 12.95, 3.33], [12.83, 7.67, 8.72], [0.52, 7.62, 2.75], [13.1, 7.42, 4.22], [13.9, 10.46, 6.44], [11.78, 13.77, 6.78], [13.52, 0.8, 9.95], [9.56, 6.28, 3.02], [8.79, 4.98, 11.0], [14.38, 3.37, 12.52], [1.34, 7.57, 6.99], [4.77, 6.9, 2.46], [7.19, 8.53, 4.96], [9.93, 1.9, 9.04], [3.16, 4.97, 9.87], [10.55, 9.84, 3.88], [2.19, 2.71, 0.37], [6.76, 10.59, 7.69], [12.9, 2.81, 6.57], [0.93, 11.69, 1.38], [3.31, 3.79, 4.11], [10.6, 10.64, 8.25], [3.58, 0.23, 10.68], [6.9, 4.74, 4.89]]}}, "density": {"method": "The volume that VASP's r²SCAN+rVV10 gave after the learned potential's quench.", "known_error": "It was about 4% under the measured density in 32 chalcogenide glasses and films.", "g_per_cm3": 4.3}, "thermal_conductivity": {"method": "Calculated by the harmonic theory of Allen and Feldman, in r²SCAN+rVV10 without spin, by our plane-wave PAW DFT code. That relaxed the cell's atoms again at its volume, to 0.003 eV/Å, and found its force constants by perturbation theory, at 300 eV and Γ. They were interpolated to 4×4×4 wavevectors. The long-ranged forces of the Born charges are left out in this cell, where the filled and empty levels at that k-point, which may be a defect's, lie within 0.5 eV, and the levels there are smeared by 0.05 eV. A mode's diffusivity sums its couplings to the others by the heat flux, and we gave that sum's delta function a Gaussian's standard deviation of 0.37 meV, which is four spacings of the lower half of the modes. The modes have Bose–Einstein statistics, and the structure is frozen at every temperature. Anharmonicity, the long free paths of sound waves, any electrons' heat and a film's interfaces are left out.", "known_error": "It usually reads low, and it failed its check on changes. For about 35 chalcogenide glasses and films at room temperature, it gave a median of about 0.75 of the measured value, and 0.6 to 1.15 for eight in ten. Most bulk selenides read about 0.7, as did Ge₂Sb₂Te₅, the best-measured film, while one laboratory's films and two Te-rich glasses mostly read high. It followed the changes among bulk Ge–Ga–Se glasses, but among like tellurides it did worse than assuming none. Other temperatures are unchecked, and many such glasses soften or crystallise below 600 K.", "at_300_k_w_per_m_k": 0.151, "along_x_y_and_z_at_300_k_w_per_m_k": [0.177, 0.119, 0.157], "by_temperature_w_per_m_k": {"100 K": 0.138, "150 K": 0.145, "200 K": 0.149, "250 K": 0.15, "300 K": 0.151, "400 K": 0.152, "500 K": 0.153, "600 K": 0.153}}, "run_times": ["r²SCAN+rVV10 relaxation, perturbation theory and Allen–Feldman sums in our DFT code (100 atoms): 1,133 s on 16 vCPUs (AMD EPYC)."]}